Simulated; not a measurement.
{"formula": "NdB6", "space_group": "Pm-3m", "property": "relaxed structure and formation energy", "method": {"name": "r²SCAN", "program": "our DFT code", "known_error": "On compounds of trivalent lanthanides with 4f in the core in our tests, it missed measured volumes by 1.5% and five formation enthalpies by 0.1 eV per atom on average. Its competing phases and elements may have used one too. Put on one zero, their energies agreed within 0.13 meV per atom in nine of ten, but about one magnetic run in fifty ended in another state."}, "notes": ["A learned potential took the relaxation's first steps, and DFT finished it. No distortion of lower symmetry was looked for, except any that an order of spins or orbitals brings, so the crystal may be unstable against one.", "The hull is built from a list of measured and predicted phases of these elements, in the same method. Most of those were relaxed by a learned potential and then loosely by DFT, which in a few left the potential's cell as it was.", "The states at the Fermi level are averaged over about 0.1 eV.", "Our list of phases has no other structure of this formula, so none was compared.", "Nd is calculated as trivalent, with its 4f electrons held in the core, so their moment and levels are left out. Its PAW file is pslibrary's, regenerated with an added f projector that was set by agreement with VASP.", "Holding 4f in the core leaves false steps in formation energy from one lanthanide to the next. The energy above the hull mostly cancels these steps. A frozen 4f shell overstates the lanthanides' contraction. In our r²SCAN tests against measured cells, insulators' volumes were typically 2% too large with Pr or Nd and 1 to 2% too small with Dy to Tm, against 0.5% too large with Y, La or Lu."], "structure": {"cell": {"a": 4.129}, "sites": [["Nd", "1a", 0, 0, 0], ["B", "6f", 0.1998, 0.5, 0.5]], "relaxed_in": "r²SCAN", "before_relaxation": {"source": "a measured one from the Crystallography Open Database", "space_group": "Pm-3m", "cell": {"a": 4.128}, "sites": [["Nd", "1a", 0, 0, 0], ["B", "6f", 0.207, 0.5, 0.5]]}}, "values": {"formation_energy_eV_per_atom": -0.543, "energy_above_hull_meV_per_atom": 0, "band_gap_eV": 0.0, "states_at_fermi_level_per_eV_per_atom": 0.1, "unenhanced_sommerfeld_coefficient_mJ_per_K2_per_mol_of_atoms": 0.24, "density_g_per_cm3": 4.93, "volume_Å3_per_atom": 10.06, "magnetic_order_without_4f_moments": "none", "dimensions_of_bonding": 3, "is_polar": false, "nearest_neighbours_Å": {"B–B": 1.65, "Nd–B": 3.03}, "neighbours": {"Nd": "24 B at 3.03 Å", "B": "5 B (1 at 1.65 and 4 at 1.75 Å) and 4 Nd at 3.03 Å"}, "lowest_mixture_of_other_formulas": [{"formula": "NdB4", "space_group": "P4/mbm", "share_of_atoms": 0.714, "formation_energy_eV_per_atom": -0.63, "structure_is_from": "the Materials Project"}, {"formula": "B", "share_of_atoms": 0.286}], "energy_above_that_mixture_meV_per_atom": -94}, "measured": ["Measured at an unlisted temperature: a = 4.128 Å (Blum and Bertaut, Acta Crystallographica 7, 81, 1954; COD 2311004). The relaxed volume is 0.1% larger. In the measured cell, the relaxed fractional coordinates put every atom within 0.03 Å of its measured place.", "The measured enthalpy of formation is −0.484 eV per atom, at 298 K, taken here to be of the form with space group Pm-3m (quoted by Hanindriyo et al., arXiv:1811.06744, 2018).", "The measured magnetic order is antiferromagnetic, collinear, of type I, with k = (0, 0, 1/2), at low temperature (quoted by Ramazashvili, arXiv:0809.1893, 2008). The calculation holds the 4f electrons of Nd in the core, and so leaves out their moments.", "The measured ordered moment of its Nd atoms is about 1.74 μB (quoted by Ramazashvili, arXiv:0809.1893, 2008). The calculation holds the 4f electrons of Nd in the core, and so leaves out their moments.", "The measured Néel temperature is about 8 K (quoted by Ramazashvili, arXiv:0809.1893, 2008). The calculation holds the 4f electrons of Nd in the core, and so leaves out their moments.", "The measured hardness is 24.9 GPa, a Vickers hardness, under 0.69 N (quoted by Akopov, thesis, 2018).", "The measured melting point is 2883 K (quoted by Sonber et al., Ceramics-Silikáty, 2016).", "A measured enthalpy of formation is usually for about 298 K, and from the elements in their standard states. It includes zero-point motion and the heat that the compound and its elements take up from 0 K, which a calculated formation energy leaves out.", "A real order can be non-collinear, or repeat over a longer distance than any of the few arrangements that are calculated.", "An ordered moment that is measured by neutrons includes the orbital part, and in an antiferromagnet is lowered by zero-point fluctuations of the spins, while a calculated one is the spin within a sphere.", "Measured: density 4.93 g/cm³ (cubic, 298 K).", "Measured: formation enthalpy -327 kJ/mol, or -0.484 eV per atom (at 298 K).", "Measured: formation enthalpy -327 kJ/mol (at 298 K).", "Measured: volume 10.05 Å³/atom (diffraction)."], "notes_on_the_results": {"notes": ["The formation energy is relative to double hcp Nd and α-rhombohedral B.", "The relaxed crystal is itself among the listed phases, one from the Materials Project, and the Materials Project or the COD lists a sample in its space group.", "No moments survive from a start with parallel spins."]}, "run_times": {"relaxation_and_ground_state": ["Our DFT code, r²SCAN single point, 4 runs (7 atoms): from 3 s (1,372 k-points) to 5 s (500 k-points, light settings) on 4 vCPUs (AMD EPYC), summing to 17 s.", "Our DFT code, r²SCAN relaxation (7 atoms, 9×9×9 k-mesh, 6 steps): 5 s on 4 vCPUs (AMD EPYC).", "Our DFT code, r²SCAN single point with band energies (7 atoms, 686 k-points, bands at 118 k-points): 4 s on 4 vCPUs (AMD EPYC).", "Together these used 1.7 vCPU-minutes."]}}